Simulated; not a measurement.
{"formula": "LaBiO3", "space_group": "Pnma", "property": "large polarons", "method": {"name": "r²SCAN, by Fröhlich's model and Feynman's solution of it, from the band masses, the Born charges and the vibrations at Γ", "program": "dft", "known_error": "In our tests on six simple semiconductors and halides, the electrons' coupling lay within 20% of the value that follows from measurements in five (listed by Devreese, arXiv:cond-mat/0004497) and was half of it in CuCl (whose measured phonon we took from memory), and holes, edges of d or f bands and compounds of Pb, Bi or Po weren't tested."}, "notes": ["Spin–orbit coupling is left out. Where an edge is made of the levels of Bi, other than s levels, it can change that carrier's mass severalfold, and the other values change with the mass.", "Masses are in electron masses, at the polar phonons' energy from each band edge, and α is the Fröhlich coupling. The model leaves out short-range forces, which can trap a carrier whatever its α.", "Here k is in the reciprocal vectors of the cell that is given.", "The remaining notes are on the crystal's structure and ground state.", "With spin–orbit coupling a gap in r²SCAN is usually too narrow, so it needn't be nearer the real one than the gap without."], "caution": "Some of these results are doubtful; see the notes after them.", "values": {"electron_frohlich_coupling": null, "electron_polaron_binding_meV": null, "electron_polaron_mass_m_e": null, "hole_frohlich_coupling": 3.3, "hole_polaron_binding_meV": 172, "hole_polaron_mass_m_e": 2.6, "mean_longitudinal_polar_phonon_meV": 50}, "structure": {"cell": {"a": 6.55, "b": 8.756, "c": 6}, "sites": [["La", "4a", 0, 0, 0], ["Bi", "4c", 0.0225, 0.25, 0.4868], ["O", "4c", 0.4345, 0.25, 0.6736], ["O", "8d", 0.1728, 0.5764, 0.6508]], "relaxed_in": "r²SCAN", "starting_structure": "a calculated one from the Alexandria database"}, "ground_state": {"method": "r²SCAN", "program": "dft", "energy_above_hull_meV_per_atom": 79, "magnetic_order": "none"}, "notes_on_the_results": {"notes": ["ε∞ is 4.86 and ε₀ is 27.5, and 1/ε∞ − 1/ε₀, as a mean over directions, is 0.168. The longitudinal polar modes that screen most lie between 21 and 74 meV. One mean stands for them only roughly.", "Electrons, at a point near k = (0, 0.12, 0): the conductivity mass is 1.0, and α uses ⟨√m⟩² = 1.3. Summed over the polar modes, α is 3.26, and with a mean phonon of 50 meV the length √(ħ/2mω) is 7.7 Å. The polaron is bound by 170 meV, and its mass is 2.6. With the band's anisotropy, the coupling is taken to add to the polaron's mass as α = 3.96 would in a round band. By direction and band, the masses run from about 0.50 to 2.9 or more, so one mass stands for them only roughly. None of these numbers for the electrons counts as a value, since in r²SCAN another valley at a point near k = (0.11, 0.5, 0.5), or a flat stretch of the band, lies within 0.05 eV of their edge, and the model leaves that out.", "Holes, at Γ: the conductivity mass is 1.3, and α uses ⟨√m⟩² = 1.3. Summed over the polar modes, α is 3.30, and with a mean phonon of 50 meV the length √(ħ/2mω) is 7.7 Å. The polaron is bound by 172 meV, and its mass is 2.6.", "The remaining notes are on the crystal's structure and ground state.", "Without spin–orbit coupling, a wide gap in r²SCAN of an oxide of Bi is typically within about 10% of the measured edge of absorption."]}, "run_times": {"this_property": ["r²SCAN DFPT Γ-point phonons, permittivity and Born charges with their ground state (20 atoms, 36 k-points, further k-points of its own for the field's response): 66 s on 16 vCPUs (AMD EPYC).", "r²SCAN single point with band energies, 2 runs (20 atoms, 36 k-points): 11 s (bands at 56 k-points) and 18 s (bands at 98 k-points) on 16 vCPUs (AMD EPYC).", "r²SCAN single point with band energies, 3 runs (20 atoms, 36 k-points): from 17 s to 19 s (both of those: bands at 18 k-points) on 4 vCPUs (AMD EPYC), summing to 54 s.", "Together these used 29 vCPU-minutes."]}}